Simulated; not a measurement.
{"formula": "LaCo2AsN", "space_group": "Cmcm", "property": "vacancy", "of": {"defect": "As vacancy", "charge": 0}, "method": {"name": "r²SCAN supercell, relaxed in a fixed cell", "program": "dft", "known_error": "In 25 pure metals the vacancy's energy was 0.3 eV from the measured one on average and up to 1.1 eV off; no alloy or metallic compound was checked, and of magnetic compounds only two oxides, whose O vacancies were 0.3 and 0.9 eV too high."}, "notes": ["It is in an antiferromagnetic supercell of 60 atoms that repeats every 10.6 Å.", "In the compound the chemical potential of As is at most its element's, and wherever it is lower, the vacancy costs less by as much.", "The remaining notes are on the crystal's structure and ground state.", "r²SCAN can give a metal moments that are too large, or that the real one lacks, and can choose the wrong order.", "r²SCAN puts the magnetic metals Cr, Fe and Co too low in energy beside many of their compounds, so this crystal's energy above the hull may be too high."], "values": {"formation_energy_with_its_atom_put_in_its_element_eV": 3.21, "the_same_with_no_atom_moved_eV": 3.66, "element_as": "black As (space group Cmce, not its usual form)", "change_of_net_moment_muB": 0.0}, "structure": {"cell": {"a": 3.768, "b": 11.085, "c": 7}, "sites": [["La", "4c", 0, 0.4581, 0.25], ["Co", "8f", 0, 0.1671, 0.0521], ["As", "4c", 0, 0.7306, 0.25], ["N", "4a", 0, 0, 0]], "relaxed_in": "r²SCAN", "starting_structure": "a calculated one from the Materials Project"}, "ground_state": {"method": "r²SCAN", "program": "dft", "energy_above_hull_meV_per_atom": 19, "magnetic_order": "antiferromagnetic"}, "notes_on_the_results": {"notes": ["Relaxing moves the nearest atoms: 6 Co by 0.20 Å outwards on average.", "The vacancy is set against the supercell relaxed without it, which lies 0.05 eV under the undistorted crystal. A learned potential (PET-OMat) gave DFT its first guess, and found no other low minimum by pushing the atoms around this vacancy."]}, "run_times": {"this_property": ["The learned potential PET-OMat, relaxations of a supercell with a vacancy (59 atoms, 1 defect position): 42 s on 16 vCPUs (AMD EPYC).", "r²SCAN relaxation in a fixed cell, 2 runs (16 k-points, spin-polarised, 6 steps): 2.2 min (60 atoms) and 2.4 min (59 atoms) on 16 vCPUs (AMD EPYC).", "r²SCAN single point, 4 runs (spin-polarised): from 41 s (10 atoms, 1,152 k-points) to 13 min (60 atoms, 192 k-points) on 16 vCPUs (AMD EPYC), summing to 25 min.", "r²SCAN single point (10 atoms, 96 k-points, spin-polarised): 21 s on 4 vCPUs (AMD EPYC).", "Together these used 8.2 vCPU-hours.", "Its runs, timed or not, include those on the perfect crystal, but not any shared ones behind its element's energy."]}}